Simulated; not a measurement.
{"formula": "CsRb2Ca2Br7", "space_group": "I4/mmm", "property": "spin–orbit splittings at the band edges", "method": {"name": "r²SCAN with spin–orbit coupling", "program": "dft", "known_error": "In our tests on 11 semiconductors with no atom heavier than tellurium, r²SCAN's split-off energies were typically 5% under the measured ones (in Carrier and Wei, arXiv:cond-mat/0403409), while its gaps are usually too narrow, and its spin splittings have had only one test against measurement (Sakano et al., arXiv:1205.3005)."}, "notes": ["The bands, and so the gap, were made self-consistent with spin–orbit coupling, with no atom moved.", "The crystal has an inversion, which with time reversal keeps every level twofold, so no band's spins are split.", "Coordinates of k are in the reciprocal axes of the conventional cell.", "The remaining notes are on the crystal's structure and ground state.", "The gap of a halide in r²SCAN+rVV10 is typically 25 to 35% too narrow, by our tests."], "structure": {"cell": {"a": 5.621, "c": 28.267}, "sites": [["Cs", "2a", 0, 0, 0], ["Rb", "4e", 0, 0, 0.1808], ["Ca", "4e", 0, 0, 0.3983], ["Br", "2b", 0, 0, 0.5], ["Br", "4e", 0, 0, 0.2989], ["Br", "8g", 0, 0.5, 0.0979]], "relaxed_in": "r²SCAN+rVV10", "starting_structure": "a calculated one, made by putting other elements into a structure from the Materials Project or the Crystallography Open Database and relaxing it with the learned potential PET-OMat"}, "values": {"r²SCAN_gap_without_the_coupling_eV": 5.01, "r²SCAN_gap_with_the_coupling_eV": 4.94, "valence_top_at": "zone-boundary point k = (0.5, 0.5, 0)", "conduction_bottom_at": "Γ", "valence_spin_splitting_meV": 0, "valence_spin_splitting_coefficient_α_eV_Å": 0, "conduction_spin_splitting_meV": 0, "conduction_spin_splitting_coefficient_α_eV_Å": 0}, "ground_state": {"method": "r²SCAN+rVV10", "program": "dft", "energy_above_hull_meV_per_atom": 19, "magnetic_order": "none"}, "notes_on_the_results": {"notes": ["Without the coupling, neither edge is a threefold level that lies clear of the other bands, so no split-off energy is given."]}, "run_times": {"this_property": ["r²SCAN single point, 2 runs (12 atoms): 7 s (25 k-points) and 19 s (100 k-points) on 4 vCPUs (Intel Xeon).", "r²SCAN single point with band energies, 2 runs (12 atoms, 25 k-points): 9 s (bands at 7 k-points) and 23 s (bands at 30 k-points) on 4 vCPUs (Intel Xeon).", "r²SCAN+SOC single point with band energies (12 atoms, 25 k-points, with a search for the band edges over many further k-points): 37 s on 16 vCPUs (Intel Xeon).", "Together these used 14 vCPU-minutes."]}}